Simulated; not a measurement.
{"formula": "Tl2PbAuBr6", "space_group": "P-1", "property": "relaxed structure and formation energy", "method": {"name": "r²SCAN+rVV10", "program": "dft"}, "notes": ["The values with spin–orbit coupling rest on a further run, with no atom moved and the spins started along c. All the others leave it out. In our tests on four compounds of Pb, formation energies lay 0.12 eV per atom below measured enthalpies on average without the coupling, and 0.03 below with it.", "The hull is built from a list of measured and predicted phases of these elements, in the same method. Most of those were relaxed by a learned potential and then loosely by DFT, which in a few left the potential's cell as it was.", "In our tests the cohesive energies of 22 transition metals missed by 0.4 eV per atom on average, and a compound carries its elements' errors in proportion.", "Without spin–orbit coupling, which lowers free atoms of Tl, Pb, Bi and Po, the cohesive energy is too high.", "A label such as Br1 counts that element's sites, in the structure's order.", "The formation energy is relative to hcp Tl, fcc Pb, fcc Au and solid Br₂.", "Our list of phases has no other structure of this formula, so none was compared.", "Its gap is called direct or indirect in the zone of the magnetic cell, which is twice as large as the crystal's primitive cell and folds its bands.", "Without spin–orbit coupling, the gap in r²SCAN+rVV10 of a compound of Pb, Bi or Po can be far wider than the real one, as it is in PbTe and Bi₂Te₃.", "r²SCAN+rVV10 can choose the wrong magnetic order, or give one to a crystal that really has none."], "caution": "Some of these results are doubtful; see the notes after them.", "structure": {"cell": {"a": 7.081, "b": 7.801, "c": 7.88, "alpha": 116.15, "beta": 116.41, "gamma": 92.61}, "sites": [["Tl", "2i", 0.2526, 0.7855, 0.5125], ["Pb", "1a", 0, 0, 0], ["Au", "1e", 0.5, 0.5, 0], ["Br", "2i", 0.2155, 0.1797, 0.4819], ["Br", "2i", 0.2235, 0.3812, 0.0739], ["Br", "2i", 0.3341, 0.7901, 0.9859]], "relaxed_in": "r²SCAN+rVV10", "before_relaxation": {"source": "a calculated one from the Alexandria database", "space_group": "P1", "cell": {"a": 7.206, "b": 7.954, "c": 8.345, "alpha": 118.19, "beta": 113.67, "gamma": 91.46}, "sites": [["Tl", "1a", 0, 0, 0], ["Tl", "1a", 0.4658, 0.4832, 0.9768], ["Pb", "1a", 0.7611, 0.1659, 0.5374], ["Au", "1a", 0.2695, 0.6754, 0.5539], ["Br", "1a", 0.0161, 0.551, 0.6417], ["Br", "1a", 0.1344, 0.9969, 0.6258], ["Br", "1a", 0.3982, 0.3486, 0.4834], ["Br", "1a", 0.5449, 0.7937, 0.4838], ["Br", "1a", 0.6098, 0.9327, 0.0852], ["Br", "1a", 0.9079, 0.3891, 0.9944]]}}, "values": {"formation_energy_eV_per_atom": -0.683, "energy_above_hull_meV_per_atom": 93, "cohesive_energy_eV_per_atom": 2.73, "band_gap_eV": 0.19, "gap_is_direct": false, "least_direct_gap_eV": 0.39, "density_g_per_cm3": 6.43, "volume_Å3_per_atom": 33.38, "magnetic_order": "antiferromagnetic", "kind_of_order_is_decided_in_this_method": true, "net_moment_μB_per_formula_unit": 0.0, "formation_energy_with_spin_orbit_eV_per_atom": -0.618, "band_gap_with_spin_orbit_eV": 0.17, "dimensions_of_bonding": 3, "is_polar": false, "nearest_neighbours_Å": {"Au–Br": 2.52, "Pb–Br": 2.94, "Tl–Br": 3.2}, "neighbours": {"Tl": "7 Br at 3.20 to 3.85 Å [2 more Br at 4.42 to 4.45 Å]", "Pb": "6 Br (2 at 2.94, 2 at 2.95 and 2 at 2.99 Å) [PbBr₆ octahedron, angles 81 to 99°]", "Au": "6 Br (2 at 2.52, 2 at 2.62 and 2 at 3.19 Å) [AuBr₄ square]", "Br1": "1 Pb at 2.94 Å, 1 Au at 3.19 Å and 3 Tl (1 at 3.20, 1 at 3.36 and 1 at 3.74 Å)", "Br2": "1 Au at 2.52 Å, 1 Pb at 2.99 Å (Au–Br–Pb 138°) and 1 Tl at 3.41 Å", "Br3": "1 Au at 2.62 Å, 1 Pb at 2.95 Å (Au–Br–Pb 150°) and 2 Tl at 3.50 and 3.53 Å"}, "lowest_mixture_of_other_formulas": [{"formula": "TlAuBr3", "space_group": "P2_1/c", "share_of_atoms": 0.5, "formation_energy_eV_per_atom": -0.519, "structure_is_by_analogy": true}, {"formula": "TlPb2Br5", "space_group": "P2_1/c", "share_of_atoms": 0.32, "formation_energy_eV_per_atom": -1.051, "structure_is_from": "the Materials Project"}, {"formula": "Tl3PbBr5", "space_group": "P2_12_12_1", "share_of_atoms": 0.18, "formation_energy_eV_per_atom": -1.0, "structure_is_from": "the Materials Project"}], "energy_above_that_mixture_meV_per_atom": 93}, "notes_on_the_results": {"notes": ["DFT reaches this structure both by itself and after a learned potential has taken the relaxation's first steps. No distortion of lower symmetry was looked for, except any that an order of spins or orbitals brings, so the crystal may be unstable against one.", "The crystal's relaxation began in space group P1 with 10 atoms in the primitive cell, and ended within 0.03 Å of the higher symmetry of space group P-1.", "Through its 7 Br, Tl shares edges with 4 Tl, 3 Pb and 3 Au, and corners with 2 Tl, 1 Pb and 1 Au. Through its 6 Br, Pb shares edges with 6 Tl, and corners with 2 Tl and 6 Au. Through its 6 Br, Au shares edges with 6 Tl, and corners with 2 Tl and 6 Pb.", "Against the structure on which the magnetic orders were first compared, the lowest one's relaxation strains the crystal by up to 1.1% and shifts atoms by up to 0.07 Å.", "Spin–orbit coupling changes the gap by at most a third, and on average narrows the direct gaps by under a third of the least one, so the bands are taken not to be inverted by it."], "on_the_method": {"known_error": "On compounds with a large volume per atom in our tests, it missed measured formation enthalpies by 0.06 eV per atom and volumes by 1.7% on average. Its competing phases and elements may have used any of our builds. Put on one zero, their energies agreed within 0.13 meV per atom in nine of ten, but about one magnetic run in fifty ended in another state."}}, "run_times": {"relaxation_and_ground_state": ["The learned potential PET-MAD, first guess at the structure, which DFT may not use (10 atoms): 27 s on 4 vCPUs (AMD EPYC).", "r²SCAN+rVV10 single point, 17 runs: from 8 s (10 atoms, 4×4×4 k-mesh, light settings) to 48 s (20 atoms, 32 k-points, spin-polarised, light settings) on 16 vCPUs, summing to 6.5 min.", "r²SCAN+rVV10 relaxation, 12 runs: from 27 s (10 atoms, 48 k-points, spin-polarised, 2 steps) to 3.6 min (20 atoms, 168 k-points, spin-polarised, 2 steps) on 16 vCPUs (Intel Xeon), summing to 17 min.", "r²SCAN+rVV10 single point with band energies, 4 runs (20 atoms, spin-polarised): from 40 s (24 k-points, bands at 14 k-points) to 5.3 min (168 k-points, bands at 142 k-points) on 16 vCPUs (Intel Xeon), summing to 11 min.", "r²SCAN+rVV10+SOC single point with band energies, 2 runs (20 atoms, 24 k-points): 74 s (bands at 14 k-points) and 1.7 min (with a search for the band edges over many further k-points) on 16 vCPUs (Intel Xeon).", "Together these used 10 vCPU-hours."]}}